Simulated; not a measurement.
{"formula": "Li5Hg4Pb", "space_group": "P4/mmm", "property": "orbital make-up of the electronic states", "method": {"name": "r²SCAN, with Löwdin's projections of the states", "program": "our DFT code", "known_error": "In our tests on 61 crystals, our DFT code and VASP agreed within 0.05 eV on a centre and 1 point on a share nine times in ten, but another choice of orbitals often changes a share by 10 to 60% of itself, and typically moves a centre by 0.1 eV, or by 0.3 for an early metal's d and 0.7 for a metal's p."}, "notes": ["Our DFT code projects the states on free atoms' orbitals, made orthogonal by Löwdin's method, and our own script averages over energy, so counts and shares are approximate.", "A shell's centre is the mean energy of the middle 80% of its filled states, over all its element's atoms, and its marks are the means around their 10% and 90% points. Its count includes its share of the bonds, so a formally empty shell has one too.", "Energies are from the Fermi level, and states are counted down to −17 eV. A shell may have gaps between its marks, so its centre is a mean and needn't be a level. Weight in a distant band can pull a mark far out, and the centre too.", "Densities of states are of both spins, and are converged to about 5%, except beside narrow peaks and in dips. Those at the Fermi level are averaged over about 0.1 eV, so beside a steep edge they take in its tail.", "These states are calculated without spin–orbit coupling, which would split Hg 5d and Pb 6p."], "caution": "Some of these results are doubtful; see the notes after them.", "values": {"filled_shells": {"Hg 5d": {"electrons_per_atom": 10.0, "centre_eV": -7.66, "lower_mark_eV": -8.1, "upper_mark_eV": -7.1}, "Pb 6s": {"electrons_per_atom": 1.7, "centre_eV": -8.45, "lower_mark_eV": -10.4, "upper_mark_eV": -4.1}, "Pb 6p": {"electrons_per_atom": 3.0, "centre_eV": -2.19, "lower_mark_eV": -6.2, "upper_mark_eV": -0.5}}, "states_at_the_fermi_level_per_eV_per_atom": 0.3, "mean_states_per_eV_per_atom_in_ranges_from_the_fermi_level": {"−1.5 to 0 eV": 0.3, "−0.3 to 0 eV": 0.31, "0 to 0.3 eV": 0.29, "0 to 1.5 eV": 0.29}, "shares_at_the_fermi_level_percent": {"Pb 6p": 20, "Pb 6s": 3, "Hg 5d": 1, "the rest": 76}, "states_at_the_fermi_level_per_eV_per_atom_of_its_element": {"Hg 5d": 0.008, "Pb 6s": 0.085, "Pb 6p": 0.6}}, "structure": {"cell": {"a": 3.308, "c": 17.188}, "sites": [["Li", "1a", 0, 0, 0], ["Li", "2g", 0, 0, 0.1921], ["Li", "2g", 0, 0, 0.3836], ["Hg", "2h", 0.5, 0.5, 0.0954], ["Hg", "2h", 0.5, 0.5, 0.2867], ["Pb", "1d", 0.5, 0.5, 0.5]], "relaxed_in": "r²SCAN", "starting_structure": "a calculated one from the Open Quantum Materials Database"}, "ground_state": {"method": "r²SCAN", "program": "our DFT code", "energy_above_hull_meV_per_atom": 4, "magnetic_order": "none"}, "notes_on_the_results": {"notes": ["Within 1.5 eV of the Fermi level the density of states, per eV and atom and averaged over about 0.1 eV, is highest (0.34) at −0.60 eV. Within 1.5 eV of the Fermi level it is lowest (0.25) at the upper end of that range.", "The rest of the states lies in shells that aren't named, such as most elements' outer s, or in no orbital, as between the atoms. At the Fermi level it is so large that the named shells are a poor description. Most metals' empty p shells aren't projected on, so their neighbours' counts and shares take in part of that weight."]}, "run_times": {"this_property": ["Our DFT code, r²SCAN single point with density of states (10 atoms, 363 k-points, 1,600-point k-mesh for the density of states): 8 s on 16 vCPUs (AMD EPYC)."]}}